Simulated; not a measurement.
{"material": "amorphous Si₈₈Mg₁₂ oxynitride with 77% N", "family": "silicate glasses and oxynitrides", "design": {"base": "Si", "second": "Mg", "second_percent": 12, "third": null, "third_percent": 0, "fourth": null, "fourth_percent": 0, "nitrogen": 77}, "nominal_atomic_percent": {"Mg": 5.09, "N": 44.34, "O": 13.24, "Si": 37.33}, "method": "One cell of this glass, which learned potentials quenched from the melt and DFT then relaxed. One cell's values scatter about the glass's. Springs kept the hot anions from pairing. So fast a quench leaves more disorder than a real glass has, and the composition may really crystallise or unmix. VASP then calculated the cells in r²SCAN+rVV10 at one k-point, without spin. A cell counts as relaxed if no force is over 0.15 eV/Å. A learned potential proposes how the ions follow a strain or a field, and directions in which it slides are pinned. That can leave one cell's modulus a fifth too high. The moduli are Voigt's averages, an upper bound. Neighbours are counted within 1.32 times the cation's usual distance to its three nearest anions, and their means are over the cations. The mean bond length averages each kind of bond's median. The formation energy is from the elements' crystals and molecules, whose runs had their own cutoff and k-meshes, with no correction. The electrons' responses are plain r²SCAN's. The spectrum is of independent electrons on a finer mesh, with the empty bands raised by HSE06's shift. Tauc's line is fitted where α is 30,000 to 200,000 per cm, and no gap is given where it ends well below the cells' lowest transitions. The index is at 633 nm, from ε∞ in a finite field, with that spectrum's dispersion.", "check_against_measurements": {"summary": "Against measurements on dense films and bulk glasses of oxides and oxynitrides, this method's mean error, and its root-mean-square error in a change, were: density 1% low and 5% (45 cases); Young's modulus 18% low and 21% (29 cases); index 1% high and 3% (34 cases); dielectric constant κ 3% low and 37% (76 cases); Tauc gap 13% low and 23% (31 cases, and 1 with no value). Over amorphous materials of all sorts, they were 1% high and 2% for 50 bond lengths, and 1% high and 13% for 53 coordination numbers. No formation energy or thermal conductivity was compared.", "properties": {"density": {"bar": "met", "least_change_taken_as_resolved": "12%"}, "Young's modulus": {"bar": "missed, with an error in a change of 21% (23% among films), against a bar of 11% and 64% for predicting no change", "least_change_taken_as_resolved": "26%"}, "refractive index": {"bar": "missed, with an error in a change of 4.1% among films, against a bar of 3.5% and 19% for predicting no change", "least_change_taken_as_resolved": "7%"}, "dielectric constant κ": {"bar": "missed, with an error in a change of 37% (45% among films), against a bar of 15% and 90% for predicting no change", "least_change_taken_as_resolved": "45%"}, "Tauc gap": {"bar": "missed, with an error in a change of 23%, against a bar of 9% and 39% for predicting no change", "least_change_taken_as_resolved": "26%"}, "mean bond length": {"bar": "missed, with an error in a change of 2.7% among films, against a bar of 2% and 22% for predicting no change", "least_change_taken_as_resolved": "4%"}, "mean coordination number": {"bar": "missed, with an error in a change of 13% (15% among films), against a bar of 10% and 69% for predicting no change", "least_change_taken_as_resolved": "17%"}}}, "atoms_in_the_cell": {"Mg": 5, "N": 44, "O": 13, "Si": 37}, "density_g_per_cm3": 3.002, "youngs_modulus_gpa": 204.661, "mean_coordination": 3.952, "mean_bond_length_angstrom": 1.753, "formation_energy_ev_per_atom": -1.489, "bulk_modulus_gpa": 136.666, "shear_modulus_gpa": 81.837, "failures": [], "structure_from_the_learned_potential": {"cubic_cell_side_angstrom": 10.313, "positions_angstrom": {"Mg": [[6.666, 8.438, 4.645], [9.231, 9.098, 10.166], [4.268, 2.881, 8.373], [2.102, 10.23, 7.97], [0.354, 3.189, 8.756]], "N": [[1.917, 0.775, 5.275], [9.355, 6.625, 7.243], [6.152, 4.255, 0.021], [1.761, 6.716, 7.381], [6.956, 6.694, 2.133], [0.387, 7.865, 9.588], [9.728, 0.642, 0.411], [0.762, 1.528, 7.656], [7.763, 5.441, 5.115], [4.121, 0.747, 2.217], [1.85, 2.004, 0.698], [3.005, 7.33, 9.801], [3.92, 3.206, 1.327], [5.348, 4.449, 6.107], [0.414, 9.199, 7.242], [6.286, 4.313, 2.932], [8.311, 0.446, 7.831], [8.228, 3.069, 1.302], [3.633, 9.653, 6.787], [6.065, 1.943, 8.337], [7.974, 8.167, 8.874], [9.453, 0.775, 5.43], [3.184, 8.992, 3.769], [4.005, 1.019, 9.652], [6.916, 0.623, 0.5], [8.526, 5.724, 10.113], [0.436, 9.151, 3.71], [1.714, 9.542, 1.269], [4.555, 7.135, 7.199], [1.312, 4.102, 2.727], [3.971, 5.132, 8.919], [0.568, 1.402, 2.938], [3.066, 5.238, 5.519], [5.437, 6.784, 4.474], [7.958, 3.039, 6.513], [8.865, 3.112, 3.812], [1.754, 4.925, 0.456], [8.565, 7.781, 4.467], [1.613, 7.15, 1.95], [6.966, 5.42, 7.948], [0.51, 3.025, 5.208], [6.491, 1.725, 3.105], [8.554, 2.829, 9.224], [4.364, 5.764, 1.448]], "O": [[3.211, 2.685, 6.587], [5.756, 9.559, 8.622], [6.48, 8.947, 6.523], [4.633, 8.396, 1.376], [1.226, 4.133, 7.278], [9.116, 8.061, 1.626], [4.061, 2.973, 4.083], [8.343, 10.069, 2.855], [5.853, 6.902, 9.916], [0.342, 5.905, 5.162], [5.992, 9.457, 3.048], [4.679, 0.598, 4.786], [9.61, 5.642, 2.172]], "Si": [[3.289, 10.111, 5.2], [5.231, 4.291, 1.521], [6.641, 5.837, 3.733], [1.489, 5.422, 6.276], [4.379, 9.411, 2.604], [8.439, 1.665, 0.305], [1.633, 8.019, 0.34], [1.765, 8.639, 2.812], [4.951, 8.808, 7.237], [3.233, 5.75, 0.14], [7.86, 4.089, 10.269], [7.657, 2.073, 7.906], [8.51, 6.532, 1.356], [9.181, 8.692, 3.228], [0.277, 3.013, 3.508], [6.933, 0.296, 2.271], [5.704, 5.446, 9.148], [9.121, 6.494, 5.475], [3.544, 1.564, 0.833], [4.829, 1.646, 3.546], [0.81, 0.772, 1.331], [1.562, 2.25, 6.31], [7.041, 4.547, 6.402], [0.921, 5.589, 1.925], [2.209, 3.529, 1.38], [7.367, 9.335, 7.926], [9.135, 2.504, 5.375], [9.915, 0.303, 7.062], [3.219, 6.668, 8.21], [7.499, 3.093, 2.853], [5.664, 0.764, 9.477], [3.921, 3.742, 5.504], [0.373, 7.653, 7.884], [4.607, 6.095, 5.762], [0.498, 0.431, 4.365], [8.216, 6.533, 8.531], [5.505, 7.027, 1.2]]}}, "structure_relaxed_by_dft": {"cubic_cell_side_angstrom": 10.317, "positions_angstrom": {"Mg": [[6.659, 8.452, 4.649], [9.239, 9.097, 10.158], [4.245, 2.875, 8.383], [2.101, 10.224, 8.014], [0.346, 3.205, 8.728]], "N": [[1.925, 0.764, 5.259], [9.356, 6.641, 7.241], [6.162, 4.255, 0.023], [1.776, 6.764, 7.353], [6.957, 6.7, 2.12], [0.393, 7.871, 9.582], [9.737, 0.634, 0.407], [0.778, 1.525, 7.657], [7.765, 5.445, 5.124], [4.127, 0.746, 2.226], [1.853, 2.0, 0.706], [3.003, 7.327, 9.799], [3.923, 3.21, 1.32], [5.349, 4.455, 6.097], [0.418, 9.21, 7.243], [6.303, 4.325, 2.928], [8.309, 0.447, 7.843], [8.239, 3.062, 1.305], [3.629, 9.652, 6.807], [6.053, 1.946, 8.335], [7.968, 8.164, 8.882], [9.463, 0.778, 5.445], [3.185, 8.983, 3.775], [3.997, 1.012, 9.66], [6.919, 0.628, 0.497], [8.534, 5.725, 10.115], [0.429, 9.143, 3.715], [1.713, 9.544, 1.282], [4.567, 7.129, 7.203], [1.308, 4.098, 2.728], [3.972, 5.129, 8.917], [0.561, 1.398, 2.943], [3.062, 5.239, 5.524], [5.444, 6.796, 4.473], [7.954, 3.037, 6.515], [8.875, 3.124, 3.822], [1.758, 4.93, 0.464], [8.551, 7.775, 4.448], [1.61, 7.151, 1.947], [6.973, 5.413, 7.95], [0.521, 3.017, 5.222], [6.495, 1.727, 3.099], [8.553, 2.821, 9.223], [4.371, 5.77, 1.446]], "O": [[3.199, 2.692, 6.591], [5.757, 9.569, 8.631], [6.483, 8.944, 6.53], [4.637, 8.407, 1.366], [1.192, 4.198, 7.306], [9.118, 8.073, 1.616], [4.071, 2.959, 4.095], [8.346, 10.08, 2.859], [5.852, 6.901, 9.911], [0.34, 5.928, 5.154], [5.991, 9.459, 3.048], [4.687, 0.577, 4.799], [9.619, 5.653, 2.169]], "Si": [[3.29, 10.091, 5.212], [5.239, 4.294, 1.521], [6.654, 5.847, 3.735], [1.483, 5.448, 6.279], [4.372, 9.41, 2.604], [8.45, 1.662, 0.3], [1.637, 8.025, 0.336], [1.763, 8.632, 2.82], [4.952, 8.804, 7.252], [3.238, 5.752, 0.141], [7.87, 4.087, 10.277], [7.645, 2.072, 7.907], [8.512, 6.538, 1.352], [9.177, 8.697, 3.22], [0.282, 3.011, 3.518], [6.932, 0.292, 2.264], [5.708, 5.439, 9.146], [9.118, 6.504, 5.476], [3.543, 1.561, 0.844], [4.841, 1.63, 3.559], [0.809, 0.771, 1.337], [1.577, 2.2, 6.289], [7.043, 4.551, 6.403], [0.926, 5.587, 1.929], [2.21, 3.527, 1.382], [7.368, 9.336, 7.934], [9.141, 2.508, 5.381], [9.916, 0.308, 7.078], [3.22, 6.666, 8.205], [7.508, 3.099, 2.857], [5.66, 0.773, 9.483], [3.922, 3.748, 5.507], [0.381, 7.666, 7.878], [4.607, 6.101, 5.754], [0.492, 0.419, 4.364], [8.22, 6.531, 8.533], [5.508, 7.034, 1.195]]}}, "run_times": ["melt and quench on the learned potential PET-MAD-S 1.6 (with VASP's single points, to correct its pressure), 6 runs (99 atoms): 6,623 to 7,190 s each on 4 vCPUs (AMD EPYC).", "r²SCAN+rVV10 relaxation in VASP, 6 runs (99 atoms): 266 to 1,643 s each on 16 vCPUs (AMD EPYC, Intel Xeon).", "r²SCAN response to a field in VASP, 4 runs (99 atoms): 494 to 796 s each on 16 vCPUs (AMD EPYC, Intel Xeon).", "r²SCAN+rVV10 force constants in VASP, 4 runs (99 atoms): 451 to 602 s each on 16 vCPUs (AMD EPYC, Intel Xeon).", "r²SCAN+rVV10 elastic constants in VASP, 6 runs (99 atoms): 634 to 1,501 s each on 16 vCPUs (AMD EPYC).", "HSE06 levels in VASP, 4 runs (99 atoms): 70 to 206 s each on 16 vCPUs (AMD EPYC, Intel Xeon).", "r²SCAN optical spectrum in VASP, 4 runs (99 atoms): 456 to 624 s each on 16 vCPUs (AMD EPYC)."]}